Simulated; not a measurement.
{"material": "amorphous In₃₉Sn₃₉Ge₂₂ oxide", "nominal_atomic_percent": {"Ge": 7.84, "In": 13.9, "O": 64.35, "Sn": 13.9}, "how_its_cells_were_made": "The learned potential PET-MAD-S 1.6 cooled 6 melts of about 101 atoms (starting temperature 3300 to 3900 K) at 73 to 86 K/ps, with its pressure corrected to DFT's, to 45% of their starting temperature, and then to 300 K in a few ps. VASP, in r²SCAN+rVV10 without spin, then relaxed each glass's atoms and volume at 0 K. Springs kept the hot anions from pairing. So fast a quench leaves more disorder than a real glass has, and the composition may really crystallise or unmix.", "cell": "Number 5 of 6. One cell's values scatter about the glass's.", "atoms_in_the_cell": {"Ge": 8, "In": 14, "O": 65, "Sn": 14}, "structure": {"method": "A learned potential's quench, last relaxed in r²SCAN+rVV10 by our DFT code.", "cubic_cell_side_angstrom": 10.861, "positions_angstrom": {"Ge": [[4.02, 4.86, 5.48], [8.63, 2.1, 5.62], [10.34, 3.22, 8.08], [10.36, 0.15, 8.41], [10.21, 8.19, 7.42], [9.8, 3.67, 0.4], [6.42, 0.77, 1.32], [3.32, 10.83, 4.77]], "In": [[0.1, 6.53, 1.96], [7.24, 9.64, 8.99], [7.98, 5.38, 6.46], [3.33, 0.33, 10.55], [4.33, 9.16, 2.11], [0.64, 4.31, 4.95], [10.79, 10.43, 4.82], [5.9, 6.56, 3.46], [5.13, 4.99, 8.53], [2.48, 7.26, 10.78], [8.5, 4.57, 3.2], [9.31, 7.56, 4.37], [5.25, 2.1, 4.41], [5.94, 7.09, 0.08]], "O": [[9.07, 8.48, 8.77], [10.32, 4.26, 6.66], [0.92, 4.17, 8.79], [1.74, 5.38, 0.84], [4.09, 6.48, 4.76], [1.94, 10.61, 5.89], [0.9, 3.5, 3.0], [6.13, 0.63, 8.73], [3.07, 9.25, 3.8], [9.22, 7.19, 6.39], [3.61, 8.56, 6.4], [5.91, 6.06, 6.9], [6.96, 10.26, 0.18], [0.65, 0.07, 2.86], [6.28, 8.22, 2.09], [10.26, 5.56, 3.73], [10.17, 1.6, 5.06], [5.92, 3.1, 8.14], [7.29, 10.74, 2.63], [3.42, 2.28, 9.53], [9.81, 5.45, 0.33], [8.22, 3.69, 5.05], [8.81, 9.61, 4.46], [2.68, 9.38, 0.66], [6.68, 2.22, 0.11], [7.68, 6.13, 4.49], [9.22, 3.19, 9.62], [4.65, 4.91, 2.49], [3.06, 1.33, 3.64], [9.19, 7.67, 2.33], [5.49, 4.01, 5.13], [0.81, 10.04, 9.1], [3.14, 5.31, 9.55], [7.89, 7.66, 10.83], [1.53, 0.79, 0.54], [9.64, 10.19, 0.78], [5.76, 5.02, 10.48], [0.3, 1.67, 8.08], [3.63, 10.64, 8.56], [2.62, 7.66, 8.74], [4.07, 1.4, 6.08], [7.15, 1.2, 5.31], [10.86, 6.75, 8.56], [8.78, 0.4, 9.14], [8.07, 5.39, 8.54], [4.17, 7.27, 1.07], [7.07, 5.35, 1.94], [6.04, 2.28, 2.47], [5.76, 8.05, 8.93], [0.43, 8.43, 4.22], [0.54, 7.91, 0.49], [1.56, 6.0, 5.95], [0.51, 2.96, 0.39], [8.65, 2.44, 7.38], [0.99, 8.28, 6.75], [8.84, 3.15, 1.72], [3.05, 3.05, 1.31], [10.02, 10.05, 6.93], [1.95, 6.52, 3.12], [6.75, 9.6, 6.86], [3.5, 4.73, 7.15], [6.04, 8.25, 4.81], [2.78, 4.02, 4.53], [4.71, 0.23, 1.25], [5.08, 10.78, 4.26]], "Sn": [[5.91, 3.89, 1.26], [2.68, 4.72, 2.56], [6.93, 10.08, 4.81], [4.54, 1.56, 7.96], [2.21, 7.64, 4.83], [9.13, 6.61, 9.66], [5.51, 8.02, 6.81], [2.29, 9.43, 7.71], [1.59, 1.78, 2.3], [2.17, 3.72, 10.4], [8.12, 9.14, 1.5], [0.67, 9.87, 1.05], [7.5, 2.06, 9.06], [1.81, 5.9, 7.95]]}}, "density": {"method": "The volume that VASP's r²SCAN+rVV10 gave after the learned potential's quench.", "known_error": "It was 4% from the measured density (root mean square) in 45 oxide glasses and dense films.", "g_per_cm3": 6.34}, "thermal_conductivity": {"method": "Calculated by the harmonic theory of Allen and Feldman, in r²SCAN+rVV10 without spin, by our plane-wave PAW DFT code. That relaxed the cell's atoms again at its volume, to 0.003 eV/Å, and found its force constants by perturbation theory, at 500 eV and Γ. They were interpolated to 4×4×4 wavevectors, with the long-ranged forces of the Born charges. A mode's diffusivity sums its couplings to the others by the heat flux, and we gave that sum's delta function a Gaussian's standard deviation of 1.1 meV, which is four spacings of the lower half of the modes. The modes have Bose–Einstein statistics, and the structure is frozen at every temperature. Anharmonicity, the long free paths of sound waves, any electrons' heat and a film's interfaces are left out.", "known_error": "It usually reads low, and it failed its check on films. For about 55 bulk oxide glasses at room temperature, it gave a median 0.8 of the measured value, and 0.65 to 1.1 for eight in ten. About a quarter of those were measured as diffusivities, which we multiplied by our own heat capacities. For 19 oxide and nitride films the median was 0.8 too, but that range was 0.5 to 1.6, and it predicted the changes between one laboratory's films no better than assuming none. In–Zn and In–Ga–Zn oxides read 0.45 to 0.75, and no oxide of Hf or Zr could be checked. Other temperatures are nearly unchecked, and the cold values can be much lower still, as Si₃N₄'s was at 100 K.", "at_300_k_w_per_m_k": 0.774, "along_x_y_and_z_at_300_k_w_per_m_k": [0.728, 0.801, 0.791], "by_temperature_w_per_m_k": {"100 K": 0.428, "150 K": 0.566, "200 K": 0.661, "250 K": 0.727, "300 K": 0.774, "400 K": 0.83, "500 K": 0.862, "600 K": 0.88}}, "dielectric_response": {"method": "Perturbation theory in r²SCAN+rVV10 by our DFT code, on a shifted 2×2×2 mesh, with the ions' part from the harmonic modes at Γ. One soft mode can dominate that part in a cell.", "known_error": "These weren't themselves checked against measurements. In 356 oxide cells both constants were a median 2% above those of a method in VASP, whose static constant erred by about 25% against measured oxides. That one was 1.6 to 1.8 times too high for five of nine films with much La or Zr, and only 0.4 to 0.6 of the four highest measured constants, those of Nb₂O₅, SrTa₂O₆, LaLuO₃ and a bismuth borate.", "electronic_dielectric_constant": 4.22, "static_dielectric_constant": 14.0, "mean_born_charges_e": {"Ge": 3.61, "In": 3.36, "O": -2.05, "Sn": 4.1}}, "run_times": ["r²SCAN+rVV10 relaxation, perturbation theory with a field and Allen–Feldman sums in our DFT code (101 atoms): 634 s on 16 vCPUs (AMD EPYC)."]}